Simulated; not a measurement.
{"formula": "MgCdSe2", "space_group": "P3m1", "property": "point defect", "of": {"defect": "interstitial Cd"}, "method": {"name": "r²SCAN+rVV10 supercell at one k-point, searched from several starting structures in PBEsol, corrected for its size, and set against HSE06's band edges", "program": "VASP 6.6.1, with our DFT code for the band edges and the permittivity, and pydefect 0.10.1 for the correction"}, "notes": ["Charges from +2 to 0 were calculated, in a supercell of 48 atoms whose images lie 11.0 Å apart. There, at one mean-value k-point, away from Γ, VASP relaxed 14 defect structures with PBEsol, and then, with r²SCAN+rVV10, the best at each charge that the defect held. A relaxation stops, often at its first step in the second functional, once it is predicted to gain under 4 meV more in the first or 8 meV in the second, and that gain is counted. One that runs out of steps may have up to 50 meV left. The size correction (after Kumagai and Oba) uses a static permittivity of 7.8 to 8.2 by axis.", "The remaining notes are on the crystal's structure and ground state.", "The gap in r²SCAN+rVV10 is typically 20 to 30% too narrow, by our tests."], "caution": "Some of these results are doubtful; see the notes after them.", "values": {"host_band_gap_eV": 2.36, "stable_charges": [2, 1, 0], "further_charges_may_be_stable": true, "transition_levels": [{"charges": "+2/+1", "above_valence_band_eV": 1.79, "below_conduction_band_eV": 0.57}, {"charges": "+1/0", "above_valence_band_eV": 1.86, "below_conduction_band_eV": 0.5}], "formation_energy_with_fermi_level_at_valence_band_top_eV": {"+2": -1.36, "+1": 0.44, "0": 2.3}, "formation_energy_with_fermi_level_in_mid_gap_eV": 1.0, "growth_for_these_energies": {"favours_the_defect": "most", "chemical_potentials_from_elements_at_0_K_eV": {"Cd": 0.0}, "in_equilibrium_with": ["the phases into which the crystal would decompose, in its place", "elemental Cd"]}, "opposite_growth": {"chemical_potentials_from_elements_at_0_K_eV": {"Cd": -1.39}, "in_equilibrium_with": ["the phases into which the crystal would decompose, in its place", "solid CdSe from the Materials Project", "solid MgSe from the Materials Project", "solid MgSe₂ from the Materials Project"], "adds_to_formation_energy_eV": 1.39}, "unpaired_electrons": {"+2": 0, "+1": 1, "0": 0}}, "structure": {"cell": {"a": 4.262, "c": 6.922}, "sites": [["Mg", "1a", 0, 0, 0], ["Cd", "1b", "1/3", "2/3", 0.4932], ["Se", "1a", 0, 0, 0.6285], ["Se", "1b", "1/3", "2/3", 0.1111]], "relaxed_in": "r²SCAN+rVV10", "starting_structure": "a calculated one from the Open Quantum Materials Database"}, "ground_state": {"method": "r²SCAN+rVV10", "program": "our DFT code", "energy_above_hull_meV_per_atom": 13, "magnetic_order": "none"}, "notes_on_the_results": {"notes": ["Aligned by the mean electrostatic potential, HSE06's valence-band top lies 0.30 eV below r²SCAN+rVV10's, and its conduction-band bottom 0.18 eV above r²SCAN+rVV10's, whose gap is 1.88 eV with the supercell's settings. Unless it is said below, a deep level stays put while those edges move, so its depth changes by that edge's shift.", "At a charge of +2, it has 4 Se at 2.55 to 2.73 Å and 1 Mg at 3.04 Å, and one Mg atom has moved 2.6 Å away from it. At a charge of +1, with one unpaired electron and 41% of the atoms' spin on one Cd, it has 6 Se at 2.81 to 3.21 Å, 3 Mg at 2.95 Å and 3 Cd at 3.37 Å. At a charge of 0, it has 3 Mg at 2.84 Å, 6 Se at 2.89 to 3.42 Å and 3 Cd at 3.23 Å.", "These energies put the crystal 13 meV per atom above its competing phases of other formulas, which is within the functional's error, so it is taken as level with them, which narrows the chemical potentials' range or fixes them.", "At a charge of +1 the defect can capture a hole from the valence-band top, which frees 1.80 eV. Its luminescence isn't settled, since the runs of the two charges have the added atom or a neighbour in quite different places, which may be other forms, or only other sites of the same kind, so these numbers are only for information. The atoms then move, and give 0.59 eV to phonons, so the emission peaks at 1.20 eV. Of that relaxation, 0.13 eV is the correction for the cell's size, mostly for the ions' polarisation beyond it. The motion and its forces are only those within the cell. By the forces that set off that motion, the phonons' mean energy is 19 meV. That makes the band 0.25 eV wide at half its height in the cold, and 0.42 eV at 300 K. The classical barrier to capture and the Huang–Rhys factor are too sensitive to the small forces that were left on the initial structure to be given. Any error in HSE06's gap passes into these energies. The atoms' path between the two charges isn't known, so the phonons' energy, the Huang–Rhys factor and the barrier can't be trusted. In our tests in GaN, this method's emission peaks were 0.15 to 0.9 eV too low.", "No run was made at a negative charge, since the search stops where PBEsol shows no level of the defect's own for more electrons, so such a state isn't ruled out. At charges of +2 and 0, five of the structures began with this Cd exchanged with a nearby Mg. Low-lying results were relaxed at neighbouring charges too. The promising ones were relaxed with r²SCAN+rVV10 too, and were to count only where they lay over 0.05 eV below the best other structure. In VASP's runs with r²SCAN+rVV10, those led to a lower structure than the rest of the search did, by 0.16 eV at +2. At +2 this Cd has taken the place of one Mg, and lies 0.40 Å from that site. So the defect is there really Cd on Mg's site, with an interstitial Mg 3.04 Å away. At +2 that Mg has 6 Se at 2.69 to 3.01 Å, 1 Cd at 3.04 Å and 2 Mg at 3.06 to 3.08 Å. No barrier between the forms was calculated, so a higher one may persist, with other levels. Not every stable charge has that form, and a level between two forms holds only in equilibrium, since the atoms have to change places. The distortions that might trap a carrier at +2 were sought only on the Cd and the atoms nearest it, which needn't include the displaced Mg. Once this Cd has the site of one Mg, and that atom lies about 4.6 Å away or more, the two are taken as separate defects, and aren't counted here. Those may together cost less.", "With the Fermi level less than 0.68 eV above the valence-band top its energy is below zero, so it would form until it had pushed the Fermi level back.", "The charge +1 is stable by only 0.03 eV, which is within this method's error, so it may not be stable at all. Each charge's spin was chosen at a k-point that splits degenerate levels, and in PBEsol unless another came close there, so a higher one may be the true one. Only its likeliest places were calculated, so a lower one may have been missed. Only the nearest neighbours are listed, so longer bonds may be left out."], "on_the_method": {"known_error": "This sort of defect wasn't checked systematically, but donors' levels deeper than 0.1 eV were 0.4 eV from measured ones on average, and anion vacancies' 0.6 eV; formation energies were 0.5 eV off for Schottky and Frenkel pairs, nearly all in halides, and a like calculation of neutral oxygen vacancies was 0.8 eV off."}}, "run_times": {"this_property": ["Our DFT code, r²SCAN single point, 2 runs (4 atoms): 7 s (108 k-points) and 9 s (450 k-points) on 4 vCPUs (AMD EPYC).", "Our DFT code, r²SCAN single point with band energies, 2 runs (4 atoms, 108 k-points): 6 s (bands at 3 k-points) and 8 s (bands at 69 k-points) on 4 vCPUs (AMD EPYC).", "Our DFT code, HSE06 single point (4 atoms, 108 k-points): 12 s on 16 vCPUs (Intel Xeon).", "Our DFT code, r²SCAN single point with band energies (4 atoms, 240 k-points, bands at 4 k-points): 10 s on 4 vCPUs (Intel Xeon).", "Our DFT code, r²SCAN DFPT Γ-point phonons, permittivity and Born charges with their ground state (4 atoms, 196 k-points, further k-points of its own for the field's response): 58 s on 4 vCPUs (Intel Xeon).", "pydefect, finite-size charge corrections, 17 runs: 2 to 7 s each on 4 vCPUs (AMD EPYC), summing to 45 s.", "Its runs, timed or not, include those on the perfect crystal, and any on an element, but not those behind its hull of competing phases."]}}